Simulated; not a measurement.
{"formula": "Mo2(PO4)3", "space_group": "P-1", "property": "orbital make-up of the electronic states", "method": {"name": "r²SCAN+U (U = 2.7 eV on Mo), with Löwdin's projections of the states", "program": "our DFT code", "known_error": "In our tests on eleven compounds of Cr to Ni, VASP's U, which acts on other orbitals than our DFT code's, gave the d states 1 to 9 points more of the valence edge, in one made the lowest empty state another band's, and moved the d states' centre up by up to 0.4 eV and the anion's p down by up to 0.6 in the five where those were compared, while another choice of orbitals often changes a share by 10 to 60% of itself."}, "notes": ["Our DFT code projects the states on free atoms' orbitals, made orthogonal by Löwdin's method, and our own script averages over energy, so counts and shares are approximate.", "A shell's centre is the mean energy of the middle 80% of its filled states, over all its element's atoms, and its marks are the means around their 10% and 90% points. Its count includes its share of the bonds, so a formally empty shell has one too.", "What a shell has below the lowest energy that is counted, as in the 2s bands of N, O and F, is left out, so its count can be short.", "Energies are from the valence-band top, and states are counted down to −12 eV. A shell may have gaps between its marks, so its centre is a mean and needn't be a level. Weight in a distant band can pull a mark far out, and the centre too.", "The U lowers the filled states of the shell that it acts on and raises the empty ones, so these figures depend on its size.", "The shares of the highest filled and the lowest empty state are means over any states that are degenerate with them. Those within 0.3 eV can differ, since a flatter band nearby can outweigh that state.", "The rest of the states lies in shells that aren't named, such as most elements' outer s, or in no orbital, as between the atoms. Most metals' empty p shells aren't projected on, so their neighbours' counts and shares take in part of that weight.", "The remaining notes are on the crystal's structure and ground state.", "The gap in r²SCAN+U may be too narrow, but a U on Mo or W can also open a gap in a crystal that is really a metal.", "r²SCAN+U can choose the wrong magnetic order, or give one to a crystal that really has none."], "caution": "The crystal's structure or ground state is in some doubt; see the notes after the results.", "structure": {"cell": {"a": 8.53, "b": 8.566, "c": 8.85, "alpha": 61.55, "beta": 61.86, "gamma": 60.67}, "sites": [["Mo", "2i", 0.1365, 0.1418, 0.0763], ["Mo", "2i", 0.361, 0.3588, 0.431], ["P", "2i", 0.0347, 0.7493, 0.2507], ["P", "2i", 0.2453, 0.539, 0.7455], ["P", "2i", 0.471, 0.0254, 0.2499], ["O", "2i", 0, 0.8094, 0.0685], ["O", "2i", 0.0812, 0.9071, 0.2379], ["O", "2i", 0.0971, 0.7311, 0.7657], ["O", "2i", 0.151, 0.2547, 0.5983], ["O", "2i", 0.1936, 0.5623, 0.2667], ["O", "2i", 0.1893, 0.3806, 0.9137], ["O", "2i", 0.248, 0.5297, 0.5759], ["O", "2i", 0.2848, 0.0965, 0.2054], ["O", "2i", 0.3669, 0.9913, 0.9249], ["O", "2i", 0.4368, 0.5284, 0.7296], ["O", "2i", 0.462, 0.1769, 0.3], ["O", "2i", 0.476, 0.84, 0.401]], "relaxed_in": "r²SCAN+U (U = 2.7 eV on Mo)", "starting_structure": "a calculated one from the Materials Project"}, "values": {"filled_shells": {"Mo 4d": {"electrons_per_atom": 3.6, "centre_eV": -4.42, "lower_mark_eV": -8.6, "upper_mark_eV": -0.1}, "P 3p": {"electrons_per_atom": 1.0, "centre_eV": -6.28, "lower_mark_eV": -8.0, "upper_mark_eV": -3.1}, "O 2p": {"electrons_per_atom": 5.0, "centre_eV": -4.09, "lower_mark_eV": -7.9, "upper_mark_eV": -1.6}}, "shares_within_0.3_eV_of_the_valence_band_top_percent": {"Mo 4d": 48, "O 2p": 46, "P 3p": 2, "the rest": 4}, "shares_within_0.3_eV_of_the_conduction_band_bottom_percent": {"Mo 4d": 64, "O 2p": 28, "P 3p": 3, "the rest": 5}, "shares_of_the_highest_filled_state_percent": {"Mo 4d": 48, "O 2p": 46, "P 3p": 2, "the rest": 4}, "shares_of_the_lowest_empty_state_percent": {"Mo 4d": 66, "O 2p": 26, "P 3p": 4, "the rest": 5}}, "ground_state": {"method": "r²SCAN+U", "program": "our DFT code", "energy_above_hull_meV_per_atom": 14, "magnetic_order": "antiferromagnetic"}, "notes_on_the_results": {"notes": ["The remaining notes are on the crystal's structure and ground state.", "Another structure of this formula, one from the Materials Project in space group P2_1/c, lies 14 meV per atom below the crystal.", "The electrons with a U may settle in several states, and this is the lowest that a search found in this cell."]}, "run_times": {"this_property": ["Our DFT code, r²SCAN+U single point with density of states (34 atoms, 4×4×4 k-mesh, 8×8×8 k-mesh for the density of states, spin-polarised): 18 min on 16 vCPUs (Intel Xeon)."]}}